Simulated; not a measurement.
{"formula": "MgZnSe2", "space_group": "I-42d", "property": "lattice thermal conductivity", "of": {"temperature_K": 300}, "method": {"name": "the phonons' Boltzmann equation with three-phonon, four-phonon and isotope scattering, and wave-like tunnelling between branches, on forces from r²SCAN+rVV10", "program": "The DFT code, phono3py 4.13 and FourPhonon 1.3, with our own scripts for the force constants", "known_error": "In our test of r²SCAN near 300 K on 44 crystals that are bonded in three dimensions, it lay typically 13% above single crystals' measured values and 50% above polycrystals', and one in ten was off by a factor of 2."}, "notes": ["Mg and Zn are ordered here on sites with like surroundings, over which a real sample may mix them at random. The conductivity is the ordered model's. Scattering by disorder is left out, so the disordered alloy's may be several times lower, above all where it mixes unlike masses.", "The conductivity is a mean over directions, for the perfect lattice as it is at 0 K, whether or not that survives to this temperature.", "The force constants were fitted to the forces in 140 randomly displaced supercells, with Born charges found by perturbation theory with r²SCAN.", "The strongest bonds set the cubic forces' share, which says little of a loosely held atom.", "The carriers' medians are weighted by the heat that each mode carries, and that of the free path needn't be the product of the other two. These medians follow whichever modes still carry the heat, so more scattering can raise them.", "Branches are counted from the lowest at each wavevector.", "The phonons' mesh has 1,210 wavevectors, and a listed mode's share of the heat is that of all its equivalent wavevectors together. The modes nearest Γ also stand for the longer waves that the mesh misses, so their shares, and those of the lowest frequencies, depend on the mesh.", "Tunnelling between branches is in the conductivity, and is left out of the shares of the heat and of the medians. Tunnelling isn't calculated again for any figure in grains, with one isotope or without four-phonon scattering.", "The grains' walls are taken to scatter every phonon.", "Wavevectors q are in the reciprocal axes of the conventional cell.", "The remaining notes are on the crystal's structure and ground state.", "The gap in r²SCAN+rVV10 is typically 20 to 30% too narrow, by our tests."], "structure": {"cell": {"a": 5.8, "c": 11.514}, "sites": [["Mg", "4a", 0, 0, 0], ["Zn", "4b", 0, 0, 0.5], ["Se", "8d", 0.2657, 0.25, 0.125]], "relaxed_in": "r²SCAN+rVV10", "starting_structure": "a calculated one from the Alexandria database"}, "values": {"conductivity_W_per_m_K": 13, "conductivity_by_axis_W_per_m_K": {"a": 13, "b": 13, "c": 13}, "isotopically_pure_conductivity_W_per_m_K": 14, "conductivity_in_100_nm_grains_W_per_m_K": 5.6, "lattice_thermal_diffusivity_mm2_per_s": 8.2, "isochoric_heat_capacity_MJ_per_m3_K": 1.6, "heat_carriers": {"median_free_path_nm": 160, "median_speed_km_per_s": 2.3, "median_lifetime_ps": 57, "percent_of_heat_capacity_that_carries_half_the_heat": 0.84}, "frequency_below_which_heat_is_carried_cm-1": {"50%": 39, "90%": 89}, "percent_of_heat_by_frequency_cm-1": {"0 to 20": 15, "20 to 40": 37, "40 to 60": 25, "60 to 80": 9, "80 to 100": 8, "100 to 120": 3, "over 120": 4}, "percent_of_heat_by_branch": {"1": 28, "2": 28, "3": 24, "4": 2, "5": 2, "6": 3, "7 to 24": 13}, "modes_that_carry_the_most_heat": [{"branch": 3, "at": "q = (1/11, 0, 0)", "equivalent_wavevectors": 4, "frequency_cm-1": 22, "speed_km_per_s": 4.2, "lifetime_ps": 260, "percent_of_heat": 4.4}, {"branch": 2, "at": "q = (1/11, 0, 0)", "equivalent_wavevectors": 4, "frequency_cm-1": 14, "speed_km_per_s": 2.6, "lifetime_ps": 560, "percent_of_heat": 3.6}, {"branch": 3, "at": "q = (1/11, 0, 1/5)", "equivalent_wavevectors": 8, "frequency_cm-1": 36, "speed_km_per_s": 4.5, "lifetime_ps": 100, "percent_of_heat": 3.6}, {"branch": 2, "at": "q = (1/11, 0, 1/5)", "equivalent_wavevectors": 8, "frequency_cm-1": 22, "speed_km_per_s": 2.7, "lifetime_ps": 240, "percent_of_heat": 3.1}, {"branch": 1, "at": "q = (1/11, 0, 0)", "equivalent_wavevectors": 4, "frequency_cm-1": 12, "speed_km_per_s": 2.3, "lifetime_ps": 550, "percent_of_heat": 2.8}, {"branch": 3, "at": "q = (1/11, 1/11, 0)", "equivalent_wavevectors": 4, "frequency_cm-1": 33, "speed_km_per_s": 4.4, "lifetime_ps": 160, "percent_of_heat": 2.6}, {"branch": 3, "at": "q = (0, 0, 1/5)", "equivalent_wavevectors": 2, "frequency_cm-1": 24, "speed_km_per_s": 4.1, "lifetime_ps": 220, "percent_of_heat": 2.1}, {"branch": 2, "at": "q = (0, 0, 1/5)", "equivalent_wavevectors": 2, "frequency_cm-1": 15, "speed_km_per_s": 2.6, "lifetime_ps": 570, "percent_of_heat": 2.0}], "heat_capacity_weighted_anharmonic_linewidth_percent_of_frequency": 0.85, "cubic_forces_at_classical_thermal_displacements_percent_of_harmonic": 22, "four_phonon_percent_of_heat_carrying_phonons_scattering": 14, "tunnelling_percent_of_conductivity": 1}, "ground_state": {"method": "r²SCAN+rVV10", "program": "dft", "energy_above_hull_meV_per_atom": 25, "magnetic_order": "none"}, "notes_on_the_results": {"notes": ["The conductivity would be 18% higher without four-phonon scattering, and unchanged in the relaxation-time approximation.", "Our own correction for the longest sound waves, which phono3py's mesh samples poorly, gives 13% of the conductivity.", "A separate calculation of its harmonic spectrum, by frozen waves, found no imaginary mode at its own wavevectors."]}, "run_times": {"this_property": ["Drawing of randomly displaced supercells: 1 s on 4 vCPUs (Intel Xeon).", "r²SCAN+rVV10 single point, 116 runs: from 7 s (24 atoms, 18 k-points) to 29 s (24 atoms, 32 k-points) on 16 vCPUs, summing to 24 min.", "r²SCAN+rVV10 single point, 28 runs (24 atoms): from 18 s to 25 s (both of those: 12 k-points) on 4 vCPUs (AMD EPYC), summing to 10 min.", "r²SCAN DFPT permittivity and Born charges with their ground state (8 atoms, 75 k-points, 75-point k-mesh for the density and further k-points of its own for the field's response): 34 s on 4 vCPUs (AMD EPYC).", "phono3py and FourPhonon, phonon Boltzmann transport with three-phonon scattering and randomly sampled four-phonon processes, after a fit of force constants to given forces (8 atoms, 1,210 three-phonon q-points): 8.7 min on 16 vCPUs (AMD EPYC).", "Together these used 9.4 vCPU-hours."]}}